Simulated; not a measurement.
{"formula": "BaF2", "space_group": "Fm-3m", "property": "the elastic constants, and the bulk, shear and Young's moduli", "method": {"name": "small strains, starting from the crystal as relaxed in rVV10", "program": "VASP 6.6.1", "run_in": "rVV10", "as_run": ["VASP strained the relaxed crystal, in rVV10."], "in_general": "The cell is strained slightly along each independent direction, its atoms are relaxed, and the elastic constants are read from the stresses, in the ground state's own method and magnetic order. The moduli are Hill's means for a dense polycrystal at 0 K. They say how a perfect crystal gives at first, and nothing of when it yields or breaks. Our DFT code, VASP or ABINIT gives the forces and stresses, and our own scripts fit the constants to them. Outside our DFT code they also relax the atoms, and they correct VASP's stress for its cutoff."}, "notes": ["VASP strained the relaxed crystal, in rVV10."], "structure": {"cell": {"a": 6.211}, "sites": [["Ba", "4a", 0, 0, 0], ["F", "8c", 0.25, 0.25, 0.25]], "relaxed_in": "rVV10", "starting_structure": "a measured one from the Crystallography Open Database"}, "values": {"bulk_modulus_in_GPa": 61, "shear_modulus_in_GPa": 25, "Young's_modulus_in_GPa": 65}, "notes_on_the_results": {"notes": ["Elastic constants in GPa (atoms relaxed under strains of about 1%): C₁₁ = 93.1, C₁₂ = 45.6, C₄₄ = 25.1.", "A polycrystal, by Hill's mean: bulk modulus 61.5 GPa, shear modulus 24.6 GPa, Young's modulus 65.0 GPa, Poisson's ratio 0.32."]}, "run_times": {"this_calculation": ["The learned potential PET-OMat, finite-difference Hessian to precondition DFT's relaxation, 2 runs (3 atoms): 10 to 11 s each on 4 vCPUs (AMD EPYC).", "VASP, rVV10 relaxation in a fixed cell for the elastic constants, 2 runs (3 atoms, 7×7×7 k-mesh, 2 steps): 42 to 55 s each on 16 vCPUs (AMD EPYC).", "Together these used 27 vCPU-minutes."]}}